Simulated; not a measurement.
{"formula": "CrTaSe4", "space_group": "P2/m", "property": "Bader charges", "method": {"name": "r²SCAN+rVV10, with Bader's analysis of the density", "program": "our DFT code", "known_error": "In our tests on over 100 crystals, our DFT code's and VASP's mean charges of an element differed by 0.01 e in the median, and by about 0.3 e at most, in perchlorates, where our DFT code's match a calculation with all the electrons."}, "notes": ["A Bader charge is not an oxidation state: in a salt it's usually smaller, and in an alloy it also counts how the atoms share the space.", "Our own script averages the atoms' charges, and gives any maximum of the density on a bond between two like atoms of a non-metal or metalloid to those atoms.", "Electrons between the atoms, as in an electride, count as an atom's unless the density has a maximum there.", "The values leave out spin–orbit coupling.", "The remaining notes are on the crystal's structure and ground state.", "Without a U, r²SCAN+rVV10 can turn an insulating sulfide or selenide with moments into a metal, as r²SCAN did GaV₄S₈ in our tests, though most such metals had no gap in HSE06 either.", "r²SCAN+rVV10 can give a metal moments that are too large, or that the real one lacks, and can choose the wrong order."], "structure": {"cell": {"a": 6.076, "b": 3.547, "c": 6.61, "beta": 107.49}, "sites": [["Cr", "1a", 0, 0, 0], ["Ta", "1e", 0.5, 0.5, 0], ["Se", "2m", 0.2469, 0, 0.7524], ["Se", "2n", 0.2399, 0.5, 0.2399]], "relaxed_in": "r²SCAN+rVV10", "starting_structure": "a calculated one from the Alexandria database"}, "values": {"mean_charges_e": {"Cr": 1.23, "Ta": 1.91, "Se": -0.78}, "mean_basin_volumes_Å3": {"Cr": 10.3, "Ta": 13.0, "Se": 28.1}}, "ground_state": {"method": "r²SCAN+rVV10", "program": "our DFT code", "energy_above_hull_meV_per_atom": 0, "magnetic_order": "antiferromagnetic"}, "run_times": {"this_property": ["Our DFT code, r²SCAN+rVV10 single point with Bader charges (12 atoms, 336 k-points, spin-polarised): 61 s on 16 vCPUs (AMD EPYC)."]}}